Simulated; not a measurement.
{"formula": "LaCuIn2", "space_group": "I4/mmm", "property": "optical response and colour of a metal", "method": {"name": "r²SCAN", "program": "dft", "known_error": "In our tests on 21 metals, its reflectance near 633 nm missed the measured one by 4 percentage points in the median, but by 19 to 28 in copper, TiN and AuAl₂, and in an earlier test by 38 in VN."}, "notes": ["The spectrum is that of independent particles, without local fields or spin–orbit coupling. The free electrons' damping isn't calculated, but taken as 0.1 eV. The transitions between bands are smeared by 0.1 eV, and their lifetimes, which would smooth peaks and dips, are left out.", "A reflectance is a flat surface's at normal incidence, and the colour is that of its mirror reflection in daylight. They and ε are means over polarisations. The film is free-standing and has that mean ε, and the sunlight is AM1.5G. The sphere is far smaller than the wavelength, and a value for a range is a mean over photon energy.", "r²SCAN puts the filled d bands of Cu too high, so any transitions from them begin too low, in a true metal by some tenths of an eV. r²SCAN misplaces the f levels of La, so the transitions from or to them are unreliable.", "The lowest plasmon is taken as the first energy at which ε₁ rises through zero with an ε₂ under 2, or under 5 if that zero is sharp. The strongest peak of energy loss can lie far higher. Over 8 eV ε₁ often grazes zero, so the plasmon can be many eV wide, and another zero could have counted. Its energy hasn't been tested against measurement."], "values": {"unscreened_plasma_energy_of_free_electrons_eV": 4.42, "least_unscreened_plasma_energy_over_polarisations_eV": 3.51, "polarisation_of_plasmon_and_onset": "across c", "lowest_plasmon_eV": 11.98, "interband_onset_eV": null, "reflectance_percent": {"450 nm": 59, "550 nm": 66, "633 nm": 68, "650 nm": 70}, "permittivity_at_633_nm": {"ε1": -13, "ε2": 18}, "interband_ε2": {"0.5 eV": 53, "0.75 eV": 48, "1 eV": 57, "1.25 eV": 46, "1.5 eV": 35, "2 eV": 17, "3 eV": 8.4, "5 eV": 6.5}, "plasmonic_quality_−ε1/ε2_at_633_nm": 0.71, "colour_CIELAB": {"L*": 85, "a*": -2, "b*": 6, "C*": 6}, "sunlight_absorbed_by_an_opaque_piece_percent": 33, "daylight_through_a_10_nm_film_percent": 25, "width_of_hyperbolic_range_eV": 0.0, "absorption_of_a_small_sphere_in_water_um2_per_um3": {"400 to 700 nm": 20, "700 to 1350 nm": 3.3}, "mean_interband_ε2_from_800_to_2500_nm": 48}, "structure": {"cell": {"a": 4.782, "c": 16.632}, "sites": [["La", "4e", 0, 0, 0.1416], ["Cu", "4d", 0, 0.5, 0.25], ["In", "4c", 0, 0.5, 0], ["In", "4e", 0, 0, 0.3468]], "relaxed_in": "r²SCAN", "starting_structure": "a guess, made by putting other elements into a known structure and scaling its cell"}, "ground_state": {"method": "r²SCAN", "program": "dft", "energy_above_hull_meV_per_atom": 68, "magnetic_order": "none"}, "notes_on_the_results": {"notes": ["The free electrons' plasma energy is 4.42 eV (4.8 across c and 3.5 along c). The plasmon is given for light polarised across c, where the crystal conducts best. That polarisation's ε₁ first rises through zero at 0.87 eV, but with an ε₂ of 49 that is too damped to count as a plasmon. The lowest zero that is sharp, or has little loss, is the plasmon at 11.98 eV.", "Up to 8 eV, the mean ε₂ of the transitions between bands has a local peak of 58 at 1.0 eV. For light polarised across c, the ε₂ of the transitions between bands is already over 1 at 0.3 eV, the lowest energy that is looked at, so no onset is given. A clear window, in which it stays under 1 just above the plasmon, is looked for only where the plasmon lies under 5 eV.", "At 633 nm, depending on the polarisation, it reflects 70% across c and 64% along c, a contrast of 6 points.", "The absorption of a small sphere of it in water has no strong, clear peak between 0.5 and 5 eV, but rises to 83 μm² per μm³ by 5 eV. The sphere's plasmon needs ε₁ near −3.5 and a small ε₂.", "From 0.57 eV to 0.87 eV, ε₁ is negative for one polarisation and positive for another, and that is the widest of several such stretches. But to count as hyperbolic it has to be larger in size than ε₂ in both, and no such range is 0.05 eV wide. Within that stretch it comes nearest at 0.73 eV, where ε is −13 + 48i across c and 8.8 + 63i along c."]}, "run_times": {"this_property": ["r²SCAN single point with independent-particle optics (8 atoms, 392 k-points, 196-point k-mesh for the optics, 135 bands, k·p interpolation between the k-points): 67 s on 4 vCPUs (Intel Xeon)."]}}